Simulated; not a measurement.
{"formula": "ZnZr(SO4)3", "space_group": "R3c", "property": "Seebeck coefficient against doping and temperature", "of": {"carriers": "holes"}, "method": {"name": "Boltzmann equation at a constant relaxation time, on HSE06's bands with spin–orbit coupling, as our own script fitted them to its levels and r²SCAN's", "program": "The DFT code and BoltzTraP2 26.3.1", "known_error": "In our only tests with gaps over 1 eV in r²SCAN, on three oxides and TiCoSb, whose gaps reach 2.2 eV, it fell short of all 14 measured coefficients, typically by a third."}, "notes": ["BoltzTraP2 interpolated the bands from 33 k-points that symmetry leaves distinct, and misses further points near the edges by about 2 meV.", "Each mass is that of one parabolic band with as many holes and the same conductivity or Seebeck coefficient.", "The values without an axis are for grains of all orientations side by side.", "While one sign of carrier conducts, the coefficient depends on how the relaxation time changes with energy, and not on its length. The second set of values has scattering in proportion to the density of states, which in doped crystals missed measurements by more, nearly always falling short, and sometimes had the wrong sign.", "Doping only moves the Fermi level in the static crystal's bands, which is crude at 10²¹ per cm³. Phonon drag and polarons are left out, and whether the crystal can be so doped or so heated isn't calculated.", "The remaining notes are on the crystal's structure and ground state.", "The gap in r²SCAN is typically 20 to 30% too narrow, by our tests."], "caution": "Some of these results are doubtful; see the notes after them.", "structure": {"cell": {"a": 8.74, "c": 22.583}, "sites": [["Zn", "6a", 0, 0, 0.0005], ["Zr", "6a", 0, 0, 0.2105], ["S", "18b", 0.0121, 0.2945, 0.1021], ["O", "18b", 0.0285, 0.2083, 0.7615], ["O", "18b", 0.0384, 0.2132, 0.0501], ["O", "18b", 0.1534, 0.4644, 0.8222], ["O", "18b", 0.1598, 0.4693, 0.112]], "relaxed_in": "r²SCAN", "starting_structure": "a calculated one from the Materials Project"}, "values": {"net_doping_per_cm3": [1e+18, 1e+19, 1e+20, 1e+21], "seebeck_coefficient_microvolt_per_K": {"300 K": [781, 583, 384, 185], "600 K": [822, 623, 424, 224], "900 K": [843, 645, 446, 246]}, "seebeck_coefficient_with_scattering_by_density_of_states_microvolt_per_K": {"300 K": [766, 568, 370, 183], "600 K": [829, 631, 433, 235], "900 K": [849, 651, 452, 252]}, "seebeck_coefficient_by_axis_microvolt_per_K": {"a": {"300 K": [790, 592, 394, 197], "600 K": [834, 635, 436, 236], "900 K": [852, 654, 455, 255]}, "c": {"300 K": [770, 572, 373, 172], "600 K": [805, 606, 408, 206], "900 K": [828, 630, 431, 231]}}, "conductivity_over_relaxation_time_1e18_per_ohm_m_s": {"300 K": [0.0027, 0.027, 0.27, 2.5], "600 K": [0.0018, 0.018, 0.18, 1.7], "900 K": [0.0014, 0.014, 0.14, 1.3]}, "conductivity_over_relaxation_time_by_axis_1e18_per_ohm_m_s": {"a": {"300 K": [0.0021, 0.021, 0.21, 2.0], "600 K": [0.0016, 0.016, 0.16, 1.5], "900 K": [0.0013, 0.013, 0.13, 1.2]}, "c": {"300 K": [0.0038, 0.038, 0.38, 3.4], "600 K": [0.0023, 0.023, 0.23, 2.1], "900 K": [0.0016, 0.016, 0.16, 1.5]}}, "fermi_level_below_the_valence_band_top_eV": {"300 K": [-0.19, -0.13, -0.07, 0.0], "600 K": [-0.42, -0.3, -0.18, -0.05], "900 K": [-0.66, -0.48, -0.3, -0.12]}, "conductivity_mass_in_electron_masses": {"300 K": [10, 11, 11, 11], "600 K": [15, 15, 16, 16], "900 K": [21, 21, 21, 22]}, "seebeck_mass_in_electron_masses": {"300 K": [9.3, 9.3, 9.2, 8.4], "600 K": [6.3, 6.3, 6.3, 5.9], "900 K": [5.0, 5.0, 5.0, 4.7]}, "highest_power_factor_over_relaxation_time_1e10_W_per_m_K2_s": {"300 K": 8.4, "600 K": 8.6, "900 K": 7.9}, "doping_at_that_power_factor_per_cm3": {"300 K": 1e+21, "600 K": 1e+21, "900 K": 1e+21}, "seebeck_coefficient_at_that_power_factor_microvolt_per_K": {"300 K": 189, "600 K": 224, "900 K": 246}, "gap_of_these_bands_eV": 5.91}, "ground_state": {"method": "r²SCAN", "program": "dft", "energy_above_hull_meV_per_atom": 0, "magnetic_order": "none"}, "notes_on_the_results": {"notes": ["The holes are so heavy that they may hop rather than move in bands, which the calculation assumes.", "The bands are r²SCAN's, corrected by a fit to HSE06's own levels at 18 k-points. Near the edges the fit misses a point that is left out of it by about 7 meV, on average.", "The bands have a gap of 5.91 eV, against a gap of 4.66 eV in r²SCAN with spin–orbit coupling.", "Within 0.3 eV of their top, the valence bands have maxima at Γ (one valley, shared by 2 bands), at Γ (one valley, 0.02 eV lower) and at the zone-boundary point k = (0, 0, 1.5) (one valley, shared by 5 bands of one spin, 0.18 eV lower). Here k is in the reciprocal axes of the conventional cell. Valleys with a barrier of under 15 meV between them count as one. Where the coupling parts the spins, a valley that is named for a point may lie beside it.", "The highest power factor is sought among the dopings of 10¹⁷ to 10²¹ per cm³ that give the coefficient the carriers' own sign, and leave the Fermi level within 0.5 eV of the gap. At 600 and 900 K it is still rising at one of those limits."]}, "run_times": {"this_property": ["r²SCAN+SOC single point with band energies, 4 runs (34 atoms, 25 k-points): from 41 s (bands at 4 k-points) to 91 s (bands at 21 k-points) on 16 vCPUs (Intel Xeon), summing to 4.2 min.", "Gaussian-process model of a hybrid's correction to the bands, 3 runs: 1 s each on 4 vCPUs (AMD EPYC), summing to 3 s.", "HSE06+SOC single point with band energies, 2 runs (34 atoms, 2×2×2 k-mesh, bands at 7 k-points, light settings): 6.1 to 7.9 min each on 32 vCPUs (Intel Xeon).", "BoltzTraP2, band interpolation and Boltzmann transport (34 atoms, 48 bands, 33 irreducible k-points): 6 s on 4 vCPUs (AMD EPYC).", "BoltzTraP2, band interpolation and search for valleys (34 atoms, 48 bands, 33 irreducible k-points): 2 s on 4 vCPUs (AMD EPYC).", "Together these used 8.6 vCPU-hours."]}}